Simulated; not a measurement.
{"material": "Pnma YF₃(010) on Fm-3m NbN(100)", "what": "A dielectric film's permittivity, and the inverse capacitance of its ideal interface, calculated in r²SCAN+rVV10", "check_against_measurements": "The interface capacitance from this method failed its check against measurements, so it is only an ideal, abrupt interface's and shouldn't be taken for a real device's. On six measured capacitors it did worse than guessing, being about 60 m²/F too low for two of amorphous Al₂O₃, for which sapphire stood in, and from 7 too low to 9 too high for the others. The permittivities were far better than guessing, but also missed the bars that were set beforehand: the static one through a few crystals with soft modes, and the electronic one narrowly.", "cell": {"method": "Both lattices are from r²SCAN+rVV10 in VASP, and the electrode is strained to fit the film. This is the pair's smallest fit, whose faces needn't be those that would grow. The learned potential PET-MAD, with D3's dispersion, relaxed 32 placings and chose the endings and how the two lie. r²SCAN+rVV10 in our DFT code then relaxed the stack to 0.01 eV/Å, within any symmetry that it nearly had, and with the electrode's last 3 Å held where that potential left it. The DFT runs have no spin. It wasn't searched for unstable modes, and nothing tests whether the two would react.", "film": {"bulk_lattice_lengths_A": [6.37, 6.835, 4.34], "atoms": 128, "thickness_between_outer_atoms_A": 26.6, "plane_at_the_interface_before_relaxing": "4 F"}, "electrode": {"bulk_lattice_lengths_A": [4.404, 4.404, 4.404], "atoms": 60, "thickness_between_outer_atoms_A": 10.1, "plane_at_the_interface_before_relaxing": "6 Nb and 6 N", "strain_in_the_plane": "−1.5% and −3.6%"}, "shortest_distance_across": "2.31 Å, from the electrode's Nb to the film's F"}, "definitions": "The permittivity is along the film's normal. For a film of thickness t, 1/C per area is t/(ε ε₀) plus this one interface's inverse capacitance, and a capacitor's other interface adds its own. t counts from where the film would begin if all its atoms had the density of its middle, and each Å by which that plane is moved into the film adds 11.29/ε m²/F. A negative value only means that the film acts thinner than t. The added oxide thickness is the same quantity in Å of SiO₂. The electrode's imperfect screening is included. A small part of that, the Fermi level's rise within its bands, was worked out from its levels outside the program. Here t counts from 0.81 Å above the electrode's highest atom. Our DFT code's own output counts t from the input's dielectric_boundary, midway between the two sides, and lacks that small part, so it prints another value.", "with_relaxed_ions": {"method": "r²SCAN+rVV10, on 6×2 k-points with 0.15 eV of Gaussian smearing. A charged sheet over the film draws in 3×10¹² electrons per cm², and the values come from a straight line through the potential's change in the film. The ions relax in its field, at 0 K, with the film free along its normal and in shear but clamped in its plane. Constant forces cancel those that the first relaxation left.", "program": "Our DFT code (PAW, 500 eV)", "known_error": "The permittivity was a median of 4% from measurements at room temperature, on 39 crystals, but four of the five measured above 30 came out 18 to 110% too high. The inverse capacitance failed its check, and in trials on about 40 stacks a thicker film, a tighter relaxation or an electrode's finer k-mesh moved it by up to 0.8 m²/F, but for one that then fell into another structure.", "errors_from_the_lines_bend_and_any_leak_alone": {"permittivity": 0.01, "inverse_capacitance_m2_per_F": 0.02}, "static_permittivity": 8.95, "inverse_interface_capacitance_m2_per_F": -0.5, "added_oxide_thickness_A": -0.2}, "with_frozen_ions": {"method": "r²SCAN+rVV10, on 6×2 k-points with 0.15 eV of Gaussian smearing. A charged sheet over the film draws in 3×10¹² electrons per cm², and the values come from a straight line through the potential's change in the film. The ions are frozen.", "program": "Our DFT code (PAW, 500 eV)", "known_error": "The permittivity was 5% too high on average, against 36 measured crystals. This inverse capacitance wasn't compared with measurements. A k-mesh twice as fine moved it by up to 0.3 m²/F on ten electrodes. VASP repeated it within 0.5 on five of the six stacks that had a value in both codes.", "errors_from_the_lines_bend_and_any_leak_alone": {"permittivity": 0.0003, "inverse_capacitance_m2_per_F": 0.006}, "electronic_permittivity": 2.59, "inverse_interface_capacitance_m2_per_F": 0.6, "added_oxide_thickness_A": 0.2}, "bulk_crystal": {"method": "The dielectric response of the film's bulk crystal in r²SCAN+rVV10, along the film's normal, at 0 K and in a fixed cell", "program": "our DFT code", "known_error": "Against measurements, the electronic value was 5% too high on average (41 crystals). The static one was a median of 5% off (43), but up to 60% too high where a mode is soft, and over three times too high in rutile.", "pressure_at_this_lattice_GPa": 0.1, "static_permittivity": 8.93, "electronic_permittivity": 2.59}, "structure": {"about": "As relaxed above. The first 128 atoms are the film's.", "cell_in_the_plane_A": [[4.34, 0.0], [0.0, 12.739]], "symbols": "F F Y Y F F F F F F Y Y F F F F F F Y Y F F F F F F Y Y F F F F F F Y Y F F F F F F Y Y F F F F F F Y Y F F F F F F Y Y F F F F F F Y Y F F F F F F Y Y F F F F F F Y Y F F F F F F Y Y F F F F F F Y Y F F F F F F Y Y F F F F F F Y Y F F F F F F Y Y F F F F Nb N Nb N Nb N Nb N Nb N Nb N Nb N Nb N Nb N Nb N Nb N Nb N Nb N Nb N Nb N Nb N Nb N Nb N Nb N Nb N Nb N Nb N Nb N Nb N Nb N Nb N Nb N Nb N Nb N Nb N", "positions_A": "2.71 4.45 43.80; 3.67 1.26 43.80; 3.92 5.82 42.55; 2.45 2.63 42.55; 0.38 3.57 42.59; 1.65 0.39 42.59; 3.72 1.30 41.23; 2.66 4.49 41.23; 0.46 5.58 40.42; 1.58 2.39 40.42; 0.22 1.08 39.12; 1.82 4.27 39.12; 3.90 3.29 39.11; 2.48 6.48 39.11; 1.60 2.37 37.84; 0.44 5.56 37.84; 2.61 4.49 36.97; 3.77 1.31 36.97; 4.00 5.78 35.70; 2.38 2.60 35.70; 0.30 3.57 35.70; 1.73 0.39 35.70; 3.76 1.30 34.42; 2.61 4.49 34.42; 0.44 5.56 33.56; 1.59 2.38 33.56; 0.21 1.08 32.28; 1.83 4.27 32.28; 3.90 3.30 32.28; 2.47 6.48 32.28; 1.59 2.38 31.00; 0.44 5.56 31.00; 2.61 4.49 30.14; 3.76 1.31 30.14; 3.99 5.79 28.87; 2.37 2.60 28.86; 0.30 3.57 28.86; 1.73 0.39 28.86; 3.76 1.31 27.58; 2.61 4.49 27.59; 0.44 5.56 26.73; 1.58 2.38 26.72; 0.20 1.08 25.44; 1.83 4.27 25.44; 3.90 3.30 25.44; 2.47 6.48 25.45; 1.59 2.37 24.17; 0.44 5.56 24.18; 2.60 4.50 23.30; 3.75 1.32 23.28; 4.01 5.78 22.04; 2.34 2.59 22.02; 0.31 3.59 22.07; 1.68 0.39 22.05; 3.62 1.29 20.67; 2.69 4.46 20.72; 0.55 5.56 19.87; 1.42 2.42 19.97; 0.01 1.07 18.38; 1.84 4.18 18.66; 3.93 3.43 18.41; 2.68 6.54 18.56; 1.73 2.28 17.56; 0.89 5.59 17.24; 2.71 10.82 43.80; 3.67 7.63 43.80; 3.92 12.19 42.55; 2.45 9.00 42.55; 0.38 9.94 42.59; 1.65 6.76 42.59; 3.72 7.67 41.23; 2.66 10.86 41.23; 0.46 11.95 40.42; 1.58 8.76 40.42; 0.22 7.45 39.12; 1.82 10.64 39.12; 3.90 9.66 39.11; 2.48 12.85 39.11; 1.60 8.74 37.84; 0.44 11.93 37.84; 2.61 10.86 36.97; 3.77 7.68 36.97; 4.00 12.15 35.70; 2.38 8.97 35.70; 0.30 9.94 35.70; 1.73 6.76 35.70; 3.76 7.67 34.42; 2.61 10.86 34.42; 0.44 11.93 33.56; 1.59 8.75 33.56; 0.21 7.45 32.28; 1.83 10.64 32.28; 3.90 9.67 32.28; 2.47 12.85 32.28; 1.59 8.75 31.00; 0.44 11.93 31.00; 2.61 10.86 30.14; 3.76 7.68 30.14; 3.99 12.16 28.86; 2.38 8.97 28.86; 0.30 9.94 28.86; 1.73 6.76 28.86; 3.76 7.68 27.59; 2.61 10.86 27.58; 0.44 11.93 26.72; 1.59 8.75 26.72; 0.21 7.45 25.46; 1.82 10.64 25.44; 3.90 9.67 25.44; 2.47 12.85 25.44; 1.59 8.75 24.16; 0.43 11.94 24.16; 2.61 10.86 23.31; 3.77 7.67 23.31; 3.96 12.18 22.00; 2.40 8.97 22.04; 0.28 9.94 22.01; 1.75 6.75 22.03; 3.80 7.64 20.76; 2.54 10.88 20.77; 0.33 11.93 19.87; 1.61 8.74 19.91; 0.38 7.43 18.63; 1.75 10.67 18.67; 3.80 9.50 18.68; 2.24 12.80 18.48; 1.52 9.02 17.26; 0.01 11.65 17.42; 1.64 5.36 6.30; 3.81 5.36 6.00; 3.80 5.36 8.24; 1.63 5.36 8.46; 1.54 5.34 10.78; 3.73 5.36 10.50; 3.96 5.34 12.81; 1.87 5.36 12.87; 1.54 5.36 14.95; 3.75 5.27 15.05; 1.64 9.60 6.30; 3.81 9.60 6.00; 3.80 9.61 8.24; 1.63 9.60 8.46; 1.55 9.63 10.83; 3.74 9.60 10.52; 3.98 9.62 12.86; 1.89 9.61 12.91; 1.63 9.55 15.01; 3.84 9.65 15.12; 3.81 7.48 6.30; 1.64 7.48 6.00; 1.63 7.48 8.24; 3.80 7.48 8.46; 3.86 7.48 10.78; 1.68 7.49 10.53; 1.50 7.48 12.86; 3.57 7.48 12.87; 3.84 7.45 14.87; 1.66 7.45 15.12; 1.64 1.11 6.30; 3.81 1.11 6.00; 3.80 1.11 8.24; 1.63 1.11 8.46; 1.55 1.09 10.80; 3.73 1.11 10.50; 3.94 1.08 12.77; 1.82 1.10 12.93; 1.70 1.13 15.05; 3.92 1.22 16.08; 3.81 11.73 6.30; 1.64 11.73 6.00; 1.63 11.73 8.24; 3.80 11.73 8.46; 3.90 11.73 10.82; 1.71 11.73 10.51; 1.55 11.72 13.09; 3.67 11.72 12.99; 3.92 11.95 15.15; 1.74 11.71 15.30; 3.81 3.23 6.30; 1.64 3.23 6.00; 1.63 3.24 8.24; 3.80 3.23 8.46; 3.90 3.23 10.78; 1.71 3.21 10.52; 1.52 3.24 12.92; 3.63 3.23 12.90; 3.84 3.01 15.00; 1.65 3.27 15.14"}, "run_times": ["structure search with the learned potential PET-MAD and D3 (188 atoms): 379 s on 16 vCPUs (Intel Xeon).", "r²SCAN+rVV10 relaxation of the stack in our DFT code (188 atoms): 810 s on 32 vCPUs (AMD EPYC).", "r²SCAN+rVV10 gating of the stack with frozen ions in our DFT code (188 atoms): 594 s on 32 vCPUs (AMD EPYC).", "r²SCAN+rVV10 gating of the stack with relaxed ions in our DFT code (188 atoms): 1,380 s on 60 vCPUs (AMD EPYC).", "r²SCAN+rVV10 dielectric response of the bulk crystal in our DFT code (16 atoms): 50 s on 16 vCPUs (AMD EPYC)."]}